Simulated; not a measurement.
{"formula": "MnF4", "space_group": "Pnma", "property": "refractive index and optical absorption", "method": {"name": "r²SCAN+U+rVV10 by independent particles, moved to HSE06's gap, without excitons, local fields, phonons or spin–orbit coupling", "program": "dft", "known_error": "We have no test on magnets, and in our tests on 54 other crystals with direct gaps over 1.2 eV, it missed the refractive index measured below the gap by 3% on average."}, "notes": ["In a magnet one shift for all transitions is crude, and those within an ion's own shell, which colour many such crystals, are missing. Local fields would lower the index and the absorption most for light polarised perpendicular to its chains.", "The onsets share the error of HSE06's gap. In our tests on 44 magnetic insulators of 3d metals, HSE06 missed the measured gap, mostly an edge of absorption, by 0.7 eV on average, and was usually too wide.", "The remaining notes are on the crystal's structure and ground state.", "In our tests on five chlorides and bromides, the gap in r²SCAN with a U was up to 1.5 eV too narrow. We have tested no fluoride, whose gap may be several eV too narrow.", "r²SCAN+U+rVV10 can choose the wrong magnetic order, or give one to a crystal that really has none."], "structure": {"cell": {"a": 7.089, "b": 8.039, "c": 9.079}, "sites": [["Mn", "8d", 0.14, 0.0636, 0.2503], ["F", "4c", 0.0916, 0.25, 0.1249], ["F", "4c", 0.188, 0.25, 0.3762], ["F", "8d", 0.0897, 0.5791, 0.1175], ["F", "8d", 0.11, 0.5752, 0.6868], ["F", "8d", 0.1901, 0.576, 0.3864]], "relaxed_in": "r²SCAN+U+rVV10 (U = 1.7 eV on Mn)", "starting_structure": "a guess, made by putting other elements into another crystal's structure, and relaxing or resizing it with learned potentials"}, "values": {"refractive_index_at_long_wavelengths": 1.69, "electronic_permittivity": 2.84, "refractive_index_at_589_nm": 1.72, "refractive_index_at_589_nm_by_polarisation": {"along a": 1.67, "along b": 1.77, "along c": 1.73}, "birefringence_at_long_wavelengths": 0.1, "birefringence_at_589_nm": 0.102, "abbe_number": 24, "onset_of_direct_absorption_at_1_per_μm_eV": 3.87, "onset_above_band_gap_eV": 0.34, "onset_of_direct_absorption_at_10_per_μm_eV": 5.4, "direct_absorption_at_589_nm_per_μm": 0, "efficiency_of_an_ideal_solar_cell_0.5_μm_thick_by_direct_absorption_percent": 0.6}, "ground_state": {"method": "r²SCAN+U+rVV10", "program": "dft", "energy_above_hull_meV_per_atom": 38, "magnetic_order": "antiferromagnetic"}, "notes_on_the_results": {"notes": ["Every transition is moved up by 1.55 eV, which makes the least direct gap 3.54 eV, as in HSE06. That is also its band gap, to within 0.02 eV.", "The transition across r²SCAN+U+rVV10's least direct gap, at Γ, is weak: its Kane energy 2|p|²/m is 0.03 eV, as a mean over polarisations (0.00 along a, 0.09 along b and 0.00 along c). That is summed over the 3 transitions within about 0.03 eV of the lowest. The first transition at that point whose mean Kane energy is 1 eV or more lies 2.93 eV higher.", "Direct absorption that is under 1 per μm, but can still matter in a thick piece, begins at the least direct gap of 3.54 eV.", "Some polarisation reaches 1 per μm at 3.56 eV, and at 4.52 eV all of them do, a spread of 0.96 eV. By axis, it is first reached at 3.87 eV along a, 3.56 eV along b and 4.52 eV along c. In between, the strongest absorption falls back to 1.3 per μm, at 3.86 eV.", "Up to 11 eV, the mean ε₂, smoothed by 0.1 eV, has 5 peaks, of which the lowest in energy and the most prominent are 0.49 at 4.0 eV, 4.6 at 6.4 eV, 4.7 at 8.0 eV and 2.7 at 9.4 eV.", "The remaining notes are on the crystal's structure and ground state.", "The crystal lies 38 meV per atom above another structure of this formula, one from the Materials Project in space group I4_1/a."]}, "run_times": {"this_property": ["HSE06 single point with band energies (40 atoms, 3×3×3 k-mesh, bands at 8 k-points, spin-polarised): 3.0 min on 32 vCPUs (AMD EPYC).", "r²SCAN+U+rVV10 single point with independent-particle optics (40 atoms, 72 k-points, 36-point k-mesh for the optics, 326 bands, k·p interpolation between the k-points, spin-polarised): 3.0 min on 16 vCPUs (AMD EPYC).", "r²SCAN+U+rVV10 single point with independent-particle optics (40 atoms, 72 k-points, 1 k-point for the optics, 96 empty bands, spin-polarised): 3.5 min on 16 vCPUs (AMD EPYC).", "Together these used 3.4 vCPU-hours."]}}